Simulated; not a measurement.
{"formula": "ZrGeO4", "space_group": "I4_1/a", "property": "lattice thermal conductivity", "of": {"temperature_K": 300}, "method": {"name": "the phonons' Boltzmann equation with three-phonon, four-phonon and isotope scattering, and wave-like tunnelling between branches, on forces from r²SCAN", "program": "The DFT code, phono3py 4.13 and FourPhonon 1.3, with our own scripts for the force constants", "known_error": "In our test of r²SCAN near 300 K on 44 crystals that are bonded in three dimensions, it lay typically 13% above single crystals' measured values and 50% above polycrystals', and one in ten was off by a factor of 2."}, "notes": ["The crystal is taken as perfectly ordered, and any mixing of its elements on one kind of site, as in a solid solution, would usually lower the conductivity, and greatly if their masses differ widely.", "The conductivity is a mean over directions, for the perfect lattice as it is at 0 K, whether or not that survives to this temperature.", "The force constants were fitted to the forces in 118 randomly displaced supercells, with Born charges found by perturbation theory with r²SCAN.", "The strongest bonds set the cubic forces' share, which says little of a loosely held atom.", "The carriers' medians are weighted by the heat that each mode carries, and that of the free path needn't be the product of the other two. These medians follow whichever modes still carry the heat, so more scattering can raise them.", "Branches are counted from the lowest at each wavevector.", "The phonons' mesh has 810 wavevectors, and a listed mode's share of the heat is that of all its equivalent wavevectors together. The modes nearest Γ also stand for the longer waves that the mesh misses, so their shares, and those of the lowest frequencies, depend on the mesh.", "Tunnelling between branches is in the conductivity, and is left out of the shares of the heat and of the medians. Tunnelling isn't calculated again for any figure in grains, with one isotope or without four-phonon scattering.", "The grains' walls are taken to scatter every phonon.", "Wavevectors q are in the reciprocal axes of the conventional cell.", "The remaining notes are on the crystal's structure and ground state.", "The gap in r²SCAN is typically 20 to 30% too narrow, by our tests."], "values": {"conductivity_W_per_m_K": 13, "conductivity_by_axis_W_per_m_K": {"a": 15, "b": 15, "c": 9.5}, "isotopically_pure_conductivity_W_per_m_K": 14, "conductivity_in_100_nm_grains_W_per_m_K": 8.8, "lattice_thermal_diffusivity_mm2_per_s": 4.7, "isochoric_heat_capacity_MJ_per_m3_K": 2.83, "heat_carriers": {"median_free_path_nm": 34, "median_speed_km_per_s": 3.7, "median_lifetime_ps": 7.9, "percent_of_heat_capacity_that_carries_half_the_heat": 1.3}, "frequency_below_which_heat_is_carried_cm-1": {"50%": 96, "90%": 264}, "percent_of_heat_by_frequency_cm-1": {"0 to 50": 18, "50 to 100": 33, "100 to 150": 19, "150 to 200": 10, "200 to 250": 9, "250 to 300": 4, "300 to 350": 2, "350 to 400": 1, "over 400": 4}, "percent_of_heat_by_branch": {"1": 19, "2": 25, "3": 26, "4": 3, "5": 3, "6": 3, "7 to 36": 21}, "modes_that_carry_the_most_heat": [{"branch": 3, "at": "q = (1/9, 0, 0)", "equivalent_wavevectors": 4, "frequency_cm-1": 63, "speed_km_per_s": 8.2, "lifetime_ps": 41, "percent_of_heat": 6.9}, {"branch": 3, "at": "q = (1/9, 0, 1/5)", "equivalent_wavevectors": 8, "frequency_cm-1": 74, "speed_km_per_s": 7.4, "lifetime_ps": 18, "percent_of_heat": 3.9}, {"branch": 2, "at": "q = (1/9, 0, 0)", "equivalent_wavevectors": 4, "frequency_cm-1": 31, "speed_km_per_s": 4.4, "lifetime_ps": 64, "percent_of_heat": 3.1}, {"branch": 2, "at": "q = (1/9, 0, 1/5)", "equivalent_wavevectors": 8, "frequency_cm-1": 42, "speed_km_per_s": 4.3, "lifetime_ps": 41, "percent_of_heat": 3.0}, {"branch": 1, "at": "q = (1/9, 0, 1/5)", "equivalent_wavevectors": 8, "frequency_cm-1": 38, "speed_km_per_s": 3.9, "lifetime_ps": 36, "percent_of_heat": 2.2}, {"branch": 3, "at": "q = (1/9, 1/9, 0)", "equivalent_wavevectors": 4, "frequency_cm-1": 85, "speed_km_per_s": 7.2, "lifetime_ps": 18, "percent_of_heat": 1.9}, {"branch": 3, "at": "q = (0, 0, 1/5)", "equivalent_wavevectors": 2, "frequency_cm-1": 46, "speed_km_per_s": 7.2, "lifetime_ps": 37, "percent_of_heat": 1.9}, {"branch": 1, "at": "q = (1/9, 0, 0)", "equivalent_wavevectors": 4, "frequency_cm-1": 28, "speed_km_per_s": 3.7, "lifetime_ps": 52, "percent_of_heat": 1.8}], "heat_capacity_weighted_anharmonic_linewidth_percent_of_frequency": 1.1, "cubic_forces_at_classical_thermal_displacements_percent_of_harmonic": 12, "four_phonon_percent_of_heat_carrying_phonons_scattering": 2, "tunnelling_percent_of_conductivity": 3}, "structure": {"origin_choice": 2, "cell": {"a": 4.873, "c": 10.594}, "sites": [["Zr", "4a", 0, 0.25, 0.125], ["Ge", "4b", 0, 0.25, 0.625], ["O", "16f", 0.1721, 0.0165, 0.2934]], "relaxed_in": "r²SCAN", "starting_structure": "a measured one from the Crystallography Open Database"}, "ground_state": {"method": "r²SCAN", "program": "dft", "energy_above_hull_meV_per_atom": 0, "magnetic_order": "none"}, "notes_on_the_results": {"notes": ["The conductivity would be 2% higher without four-phonon scattering, and unchanged in the relaxation-time approximation.", "Our own correction for the longest sound waves, which phono3py's mesh samples poorly, gives 13% of the conductivity.", "A separate calculation of its harmonic spectrum, by frozen waves, found no imaginary mode at its own wavevectors."]}, "run_times": {"this_property": ["Drawing of randomly displaced supercells: 3 s on 4 vCPUs (AMD EPYC).", "r²SCAN single point, 34 runs (60 atoms): from 6 s (2×2×2 k-mesh) to 46 s (12 k-points) on 16 vCPUs, summing to 8.3 min.", "r²SCAN single point, 88 runs: from 6 s (36 atoms, 2×2×2 k-mesh) to 48 s (48 atoms, 6 k-points) on 4 vCPUs, summing to 21 min.", "r²SCAN DFPT permittivity and Born charges with their ground state (12 atoms, 75 k-points, 144-point k-mesh for the field's response in a reduced basis): 1.8 min on 16 vCPUs (AMD EPYC).", "phono3py and FourPhonon, phonon Boltzmann transport with three-phonon scattering and randomly sampled four-phonon processes, after a fit of force constants to given forces (12 atoms, 810 three-phonon q-points): 4.1 min on 16 vCPUs (AMD EPYC).", "Together these used 5.2 vCPU-hours."]}}